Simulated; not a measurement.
{"formula": "SrAg3In6", "space_group": "P2_1/m", "property": "relaxed structure and formation energy", "method": {"name": "r²SCAN", "program": "dft", "known_error": "On alloys and other crystals with few anions or none in our tests, it missed measured formation enthalpies by 0.05 eV per atom and volumes by 1.5% on average. Its competing phases and elements may have used any of our builds. Put on one zero, their energies agreed within 0.13 meV per atom in nine of ten, but about one magnetic run in fifty ended in another state."}, "notes": ["A learned potential took the relaxation's first steps, and DFT finished it. No distortion of lower symmetry was looked for, except any that an order of spins or orbitals brings, so the crystal may be unstable against one.", "The hull is built from a list of measured and predicted phases of these elements, in the same method. Most of those were relaxed by a learned potential and then loosely by DFT, which in a few left the potential's cell as it was.", "In our tests the cohesive energies of 22 transition metals missed by 0.4 eV per atom on average, and a compound carries its elements' errors in proportion.", "The states at the Fermi level are averaged over about 0.1 eV.", "A label such as Ag1 counts that element's sites, in the structure's order.", "The formation energy is relative to fcc Sr (ferromagnetic in r²SCAN, unlike the real metal; the moments lower that metal by about 8 meV per Sr atom), fcc Ag and tetragonal In.", "Our list of phases has no other structure of this formula, so none was compared."], "values": {"formation_energy_eV_per_atom": -0.198, "energy_above_hull_meV_per_atom": 46, "cohesive_energy_eV_per_atom": 2.68, "band_gap_eV": 0.0, "states_at_fermi_level_per_eV_per_atom": 0.32, "unenhanced_sommerfeld_coefficient_mJ_per_K2_per_mol_of_atoms": 0.76, "density_g_per_cm3": 7.61, "volume_Å3_per_atom": 24.0, "magnetic_order": "none", "dimensions_of_bonding": 3, "is_polar": false, "nearest_neighbours_Å": {"Ag–In": 2.85, "In–In": 3.0, "Sr–In": 3.41}, "neighbours": {"Sr": "10 In at 3.41 to 3.60 Å and 7 Ag at 3.47 to 3.75 Å", "Ag1": "7 In at 2.85 to 3.13 Å, 1 Ag at 3.11 Å and 3 Sr (2 at 3.68 and 1 at 3.75 Å)", "Ag2": "9 In (7 at 2.92 to 3.24 and 2 at 3.65 Å), 1 Ag at 3.11 Å and 1 Sr at 3.47 Å", "Ag3": "7 In at 2.85 to 3.29 Å and 3 Sr (2 at 3.48 and 1 at 3.59 Å)", "In1": "4 Ag (2 at 2.85, 1 at 2.90 and 1 at 2.94 Å), 3 In (1 at 3.09 and 2 at 3.23 Å) and 3 Sr (2 at 3.46 and 1 at 3.60 Å)", "In2": "6 In (1 at 3.03, 3 at 3.09 and 2 at 3.31 Å), 3 Ag (1 at 3.24 and 2 at 3.29 Å) and 1 Sr at 3.41 Å", "In3": "4 Ag (1 at 2.90, 1 at 2.92 and 2 at 2.97 Å) and 6 In at 3.02 to 3.64 Å", "In4": "3 Ag (1 at 2.87 and 2 at 2.95 Å), 5 In at 3.00 to 3.09 Å and 2 Sr at 3.57 Å", "In5": "4 Ag (1 at 2.91, 1 at 2.97 and 2 at 3.13 Å), 6 In (5 at 3.09 to 3.23 and 1 at 3.64 Å) and 1 Sr at 3.43 Å", "In6": "5 Ag (2 at 2.85, 1 at 2.97 and 2 at 3.65 Å), 2 In at 3.00 and 3.16 Å and 3 Sr (1 at 3.44 and 2 at 3.46 Å) [2 more In at 3.62 Å]"}, "lowest_mixture_of_other_formulas": [{"formula": "SrAg6In6", "space_group": "Immm", "share_of_atoms": 0.591, "formation_energy_eV_per_atom": -0.208, "structure_is_from": "Alexandria"}, {"formula": "Sr2AgIn12", "space_group": "P4/nbm", "share_of_atoms": 0.409, "formation_energy_eV_per_atom": -0.295, "structure_is_from": "Alexandria"}], "energy_above_that_mixture_meV_per_atom": 46}, "structure": {"cell": {"a": 9.662, "b": 4.997, "c": 10.107, "beta": 100.33}, "sites": [["Sr", "2e", 0.0757, 0.25, 0.2662], ["Ag", "2e", 0.1638, 0.25, 0.9193], ["Ag", "2e", 0.4027, 0.25, 0.1706], ["Ag", "2e", 0.8304, 0.25, 0.4941], ["In", "2e", 0.1263, 0.25, 0.6277], ["In", "2e", 0.3864, 0.25, 0.4882], ["In", "2e", 0.4585, 0.25, 0.8961], ["In", "2e", 0.6555, 0.25, 0.6951], ["In", "2e", 0.715, 0.25, 0.2076], ["In", "2e", 0.8645, 0.25, 0.9534]], "relaxed_in": "r²SCAN", "before_relaxation": {"source": "a calculated one from the Alexandria database", "space_group": "P2_1/m", "cell": {"a": 9.954, "b": 4.929, "c": 10.312, "beta": 101.89}, "sites": [["Sr", "2e", 0.0774, 0.25, 0.2636], ["Ag", "2e", 0.1599, 0.25, 0.9116], ["Ag", "2e", 0.3886, 0.25, 0.1624], ["Ag", "2e", 0.8189, 0.25, 0.4929], ["In", "2e", 0.1102, 0.25, 0.6219], ["In", "2e", 0.379, 0.25, 0.5066], ["In", "2e", 0.4604, 0.25, 0.8949], ["In", "2e", 0.6549, 0.25, 0.6921], ["In", "2e", 0.7153, 0.25, 0.2073], ["In", "2e", 0.8618, 0.25, 0.9524]]}}, "notes_on_the_results": {"notes": ["No lower state came from starting with parallel spins."]}, "run_times": {"relaxation_and_ground_state": ["The learned potential PET-MAD, first guess at the structure, which DFT may not use (20 atoms): 10 s on 4 vCPUs (Intel Xeon).", "r²SCAN single point (20 atoms, 24 k-points, spin-polarised): 67 s on 4 vCPUs (Intel Xeon).", "r²SCAN single point, 4 runs (20 atoms): from 14 s (72 k-points, light settings) to 28 s (180 k-points) on 16 vCPUs (Intel Xeon), summing to 85 s.", "r²SCAN relaxation, 2 runs (20 atoms): 50 s (80 k-points, 8 steps) and 59 s (180 k-points, 5 steps) on 16 vCPUs (Intel Xeon).", "r²SCAN single point with band energies (20 atoms, 90 k-points, bands at 161 k-points): 67 s on 16 vCPUs (Intel Xeon).", "Together these used 75 vCPU-minutes."]}}